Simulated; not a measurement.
{"formula": "La2Sb2O7", "space_group": "P1", "property": "effective masses", "method": {"name": "r²SCAN without spin–orbit coupling or phonons, as the bare bands' conductivity masses, averaged over each edge's carriers at 300 K", "program": "The DFT code and BoltzTraP2 26.3.1", "known_error": "In our tests against HSE06 with spin–orbit coupling, r²SCAN's mean masses were 8% off for the electrons of 12 semiconductors and 13% off for the holes of nine, which were mostly too light."}, "notes": ["A carrier's mass is the harmonic mean over directions.", "The distance to the next band is the least at one k-point, among the states within 0.1 eV of the edge.", "Coordinates of k are in the reciprocal axes of the conventional cell.", "The remaining notes are on the crystal's structure and ground state.", "The gap in r²SCAN is typically 20 to 30% too narrow, by our tests."], "structure": {"cell": {"a": 3.983, "b": 6.717, "c": 6.723, "alpha": 67.55, "beta": 89.4, "gamma": 89.16}, "sites": [["La", "1a", 0, 0, 0], ["La", "1a", 0.4742, 1.0133, 0.4867], ["Sb", "1a", 0.6052, 0.5113, 0.0376], ["Sb", "1a", 0.9685, 0.5197, 0.5273], ["O", "1a", 0.4677, 0.536, 0.5284], ["O", "1a", 0.4955, 0.077, 0.125], ["O", "1a", 0.5267, 0.8167, 0.8637], ["O", "1a", 0.9572, 0.4474, 0.8488], ["O", "1a", 0.9695, 0.5961, 0.2044], ["O", "1a", 0.9776, 0.8335, 0.4511], ["O", "1a", 0.978, 0.2077, 0.5879]], "relaxed_in": "r²SCAN", "starting_structure": "a calculated one from the Alexandria database"}, "values": {"electron_mass_mₑ": 0.71, "electron_masses_by_direction_mₑ": {"at 5° from b": 0.58, "at 5° from a": 0.67, "at 6° from the normal to the ab plane": 1.0}, "electron_density_of_states_mass_mₑ": 0.72, "effective_density_of_conduction_states_at_300_K_per_cm3": 1.5e+19, "conduction_bottom_at": "Γ", "distance_to_the_next_conduction_band_eV": 1.24, "hole_mass_mₑ": 2.4, "hole_masses_by_direction_mₑ": {"at 6° from the normal to the bc plane": 1.2, "at 11° from [011]": 2.7, "at 10° from [01−1]": 11}, "hole_density_of_states_mass_mₑ": 3.4, "effective_density_of_valence_states_at_300_K_per_cm3": 1.6e+20, "valence_top_at": "zone-boundary point k = (0.5, 0, 0.5)", "distance_to_the_next_valence_band_eV": 0.87}, "ground_state": {"method": "r²SCAN", "program": "dft", "energy_above_hull_meV_per_atom": 76, "magnetic_order": "none"}, "run_times": {"this_property": ["r²SCAN single point with band energies, 5 runs (11 atoms, 54 k-points): from 12 s (bands at 271 k-points) to 15 s (bands at 320 k-points) on 16 vCPUs (AMD EPYC), summing to 71 s.", "BoltzTraP2, band interpolation and Boltzmann transport (11 atoms, 2 bands, 695 irreducible k-points): 15 s on 4 vCPUs (AMD EPYC).", "Together these used 20 vCPU-minutes."]}}